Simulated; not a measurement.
{"formula": "HfMoFe", "space_group": "Imma", "property": "relaxed structure and formation energy", "method": {"name": "r²SCAN", "program": "dft", "known_error": "On magnetic metals in our tests, it missed measured formation enthalpies by 0.08 eV per atom and volumes by 2% on average. Its competing phases and elements may have used any of our builds. Put on one zero, their energies agreed within 0.13 meV per atom in nine of ten, but about one magnetic run in fifty ended in another state."}, "notes": ["A learned potential took the relaxation's first steps, and DFT finished it. No distortion of lower symmetry was looked for, except any that an order of spins or orbitals brings, so the crystal may be unstable against one.", "The values with spin–orbit coupling rest on a further run, with no atom moved and the spins started along c. All the others leave it out.", "The hull is built from a list of measured and predicted phases of these elements, in the same method. Most of those were relaxed by a learned potential and then loosely by DFT, which in a few left the potential's cell as it was.", "In our tests the cohesive energies of 22 transition metals missed by 0.4 eV per atom on average, and a compound carries its elements' errors in proportion.", "The states at the Fermi level are averaged over about 0.1 eV.", "The formation energy is relative to hcp Hf, bcc Mo and ferromagnetic bcc Fe.", "Our list of phases has no other structure of this formula, so none was compared.", "r²SCAN puts the magnetic metals Cr, Fe and Co too low in energy beside many of their compounds, so one that has been made can seem unstable, most of all where that element is among its competing phases. In our tests, the formation energies of CoSb, Co₂P, Zr₂Co, HfCo₂, FeGe, FeSi and Cr₃Si lay about 0.1 to 0.2 eV per atom above measured ones, but those of Pt's alloys with Cr or Fe (CrPt₃, FePt, FePt₃ and Fe₃Pt) lay about as far below.", "r²SCAN can give a metal moments that are too large, or that the real one lacks, and can choose the wrong order."], "caution": "Some of these results are doubtful; see the notes after them.", "values": {"formation_energy_eV_per_atom": -0.082, "energy_above_hull_meV_per_atom": 129, "cohesive_energy_eV_per_atom": 5.63, "band_gap_eV": 0.0, "states_at_fermi_level_per_eV_per_atom": 0.68, "unenhanced_sommerfeld_coefficient_mJ_per_K2_per_mol_of_atoms": 1.61, "density_g_per_cm3": 11.28, "volume_Å3_per_atom": 16.21, "magnetic_order": "antiferromagnetic", "kind_of_order_is_decided_in_this_method": true, "net_moment_μB_per_formula_unit": 0.0, "formation_energy_with_spin_orbit_eV_per_atom": -0.085, "band_gap_with_spin_orbit_eV": 0.0, "states_at_fermi_level_with_spin_orbit_per_eV_per_atom": 0.69, "dimensions_of_bonding": 3, "is_polar": false, "nearest_neighbours_Å": {"Fe–Fe": 2.56, "Mo–Mo": 2.58, "Hf–Mo": 3.01}, "neighbours": {"Hf": "6 Mo (4 at 3.01 and 2 at 3.05 Å), 6 Fe at 3.03 Å and 4 Hf at 3.16 Å", "Mo": "2 Mo at 2.58 Å, 4 Fe at 2.59 Å and 6 Hf (4 at 3.01 and 2 at 3.05 Å) [icosahedron]", "Fe": "2 Fe at 2.56 Å, 4 Mo at 2.59 Å and 6 Hf at 3.03 Å [icosahedron]"}, "lowest_mixture_of_other_formulas": [{"formula": "HfFe2", "space_group": "Fd-3m", "share_of_atoms": 0.5, "formation_energy_eV_per_atom": -0.256, "structure_is_from": "the Materials Project"}, {"formula": "HfMo2", "space_group": "Fd-3m", "share_of_atoms": 0.5, "formation_energy_eV_per_atom": -0.166, "structure_is_from": "the Materials Project"}], "energy_above_that_mixture_meV_per_atom": 129}, "structure": {"cell": {"a": 5.121, "b": 5.162, "c": 7.356}, "sites": [["Hf", "4e", 0, 0.25, 0.6237], ["Mo", "4a", 0, 0, 0], ["Fe", "4c", 0.25, 0.25, 0.25]], "relaxed_in": "r²SCAN", "before_relaxation": {"source": "a calculated one from the Alexandria database", "space_group": "Imma", "cell": {"a": 5.128, "b": 5.149, "c": 7.332}, "sites": [["Hf", "4e", 0, 0.25, 0.6243], ["Mo", "4a", 0, 0, 0], ["Fe", "4c", 0.25, 0.25, 0.25]]}}, "notes_on_the_results": {"notes": ["In its magnetic order, a distortion shifts atoms by up to 0.01 Å, which is averaged out in the structure that is given."]}, "run_times": {"relaxation_and_ground_state": ["The learned potential PET-OMat, first guess at the structure, which DFT may not use (6 atoms): 13 s on 4 vCPUs (Intel Xeon).", "r²SCAN single point, 9 runs: from 13 s (6 atoms, 7×7×7 k-mesh, light settings) to 71 s (6 atoms, 960 k-points, spin-polarised) on 4 vCPUs (Intel Xeon), summing to 5.1 min.", "r²SCAN single point, 10 runs (spin-polarised): from 11 s (12 atoms, 192 k-points, light settings) to 61 s (24 atoms, 240 k-points) on 16 vCPUs, summing to 5.0 min.", "r²SCAN relaxation, 4 runs (spin-polarised): from 14 s (6 atoms, 432 k-points, 7 steps) to 51 s (12 atoms, 192 k-points, 6 steps) on 16 vCPUs, summing to 2.1 min.", "r²SCAN single point with band energies (24 atoms, 240 k-points, bands at 138 k-points, spin-polarised): 4.2 min on 16 vCPUs (Intel Xeon).", "r²SCAN single point with density of states (24 atoms, 64 k-points, 512-point k-mesh for the density of states, spin-polarised): 52 s on 16 vCPUs (Intel Xeon).", "r²SCAN+SOC single point with density of states (24 atoms, 64 k-points, 512-point k-mesh for the density of states): 8.1 min on 16 vCPUs (Intel Xeon).", "Together these used 5.8 vCPU-hours."]}}